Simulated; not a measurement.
{"formula": "CsNbB2O6", "space_group": "Pmn2_1", "property": "surface energy and band edges", "of": {"face": "(1 1 0)", "termination": "B, with 2 O at 0.19 Å beneath it as cut"}, "method": {"name": "r²SCAN on a slab, with HSE06 for the band edges that are marked so", "program": "dft", "known_error": "In our tests on ten faces, ionisation energies were on average 0.4 eV off in HSE06 and 0.8 in r²SCAN, and up to 1.1 and 1.7 too low (MgO), and seven faces' affinities 0.3 and 0.4 eV off on average, and up to 0.9 and 1.2; the surface energy is untested."}, "notes": ["The cut breaks 7.2 Cs–O (3.12 to 3.26 Å), 2.4 B–O (1.35 Å) and 2.4 Nb–O (2.20 Å) bonds per nm², for the two new faces together.", "The slab is bare and stoichiometric. A learned potential (PET-OMat) chose its cut and starting positions, from which r²SCAN relaxed it, with its middle held. A reconstruction may have been missed.", "The remaining notes are on the crystal's structure and ground state.", "In a wide-gap oxide of Ti, V, Nb, Ta, Mo or W, the gap in r²SCAN is typically 0 to 15% below the measured edge of absorption, by our tests."], "caution": "Some of these results are doubtful; see the notes after them.", "values": {"surface_energy_J_per_m2": 0.71, "ionisation_energy_eV": 6.42, "electron_affinity_eV": 2.6, "ionisation_energy_hse06_eV": 7.16, "electron_affinity_hse06_eV": 2.34, "gap_at_face_eV": 3.81, "tensile_surface_stress_averaged_over_directions_N_per_m": -0.7, "outer_atoms_move_out_from_slab_middle_A": {"B": -0.05}}, "structure": {"cell": {"a": 7.579, "b": 3.996, "c": 9.766}, "sites": [["Cs", "2a", 0, 0.0305, 0], ["Nb", "2a", 0, 0.3859, 0.3897], ["B", "4b", 0.1632, 0.5111, 0.678], ["O", "2a", 0, 0.5346, 0.7439], ["O", "2a", 0, 0.937, 0.3889], ["O", "4b", 0.1765, 0.4408, 0.5429], ["O", "4b", 0.191, 0.4346, 0.2551]], "relaxed_in": "r²SCAN", "starting_structure": "a measured one from the Crystallography Open Database", "slab": {"atoms": 100, "thickness_A": 17.7, "surface_cell": {"a": 8.57, "b": 9.77, "gamma": 90.0}}}, "ground_state": {"method": "r²SCAN", "program": "dft", "energy_above_hull_meV_per_atom": 0, "magnetic_order": "none"}, "notes_on_the_results": {"notes": ["Relaxing forms new B–O bonds of 1.43 Å in place of severed ones.", "It moves B atoms by up to 1.7 Å, so the values are of a face that has rearranged, and may no longer end as it was cut.", "The surface stress isn't converged with thickness: a thinner slab gives -0.2 N/m.", "Another cut of this face gives 0.75 J/m²."]}, "run_times": {"this_property": ["The learned potential PET-OMat, first guess at the structure, which DFT may not use (20 atoms): 11 s on 4 vCPUs (AMD EPYC).", "The learned potential PET-OMat, screening and relaxations of candidate slabs, 2 runs (at most 128 atoms): 6.7 min (1 face) and 22 min (14 faces) on 16 vCPUs (AMD EPYC).", "r²SCAN relaxation in a fixed cell, 6 runs (cell with vacuum): from 29 s (60 atoms, 4 k-points, 11 steps) to 95 s (100 atoms, 4 k-points, 13 steps) on 16 vCPUs (AMD EPYC), summing to 6.3 min.", "r²SCAN single point, 8 runs (cell with vacuum): from 15 s (60 atoms, 4 k-points) to 53 s (100 atoms, 9 k-points) on 16 vCPUs (AMD EPYC), summing to 4.0 min.", "r²SCAN single point, 3 runs: from 13 s (20 atoms, 63 k-points) to 38 s (60 atoms, 4 k-points, cell with vacuum) on 4 vCPUs (AMD EPYC), summing to 68 s.", "r²SCAN single point with band energies, 3 runs (100 atoms, 9 k-points, bands at 14 k-points, cell with vacuum): 81 to 99 s each on 16 vCPUs (AMD EPYC), summing to 4.4 min.", "r²SCAN single point with band energies, 2 runs (20 atoms, bands at 1 k-point): 12 s (20 k-points) and 13 s (32 k-points) on 4 vCPUs (AMD EPYC).", "HSE06 single point with band energies (20 atoms, 20 k-points, bands at 4 k-points): 19 s on 16 vCPUs (AMD EPYC).", "HSE06 single point, 3 runs (60 atoms, 4 k-points, cell with vacuum): 48 to 84 s each on 16 vCPUs (AMD EPYC), summing to 3.6 min.", "Together these used 13 vCPU-hours.", "These runs were for 3 cuts of its faces together."]}}